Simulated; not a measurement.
{"formula": "Ca4RhAu2", "space_group": "R-3m", "property": "orbital make-up of the electronic states", "method": {"name": "r²SCAN, with Löwdin's projections of the states", "program": "our DFT code", "known_error": "In our tests on 61 crystals, our DFT code and VASP agreed within 0.05 eV on a centre and 1 point on a share nine times in ten, but another choice of orbitals often changes a share by 10 to 60% of itself, and typically moves a centre by 0.1 eV, or by 0.3 for an early metal's d and 0.7 for a metal's p."}, "notes": ["Our DFT code projects the states on free atoms' orbitals, made orthogonal by Löwdin's method, and our own script averages over energy, so counts and shares are approximate.", "A shell's centre is the mean energy of the middle 80% of its filled states, over all its element's atoms, and its marks are the means around their 10% and 90% points. Its count includes its share of the bonds, so a formally empty shell has one too.", "Energies are from the Fermi level, and states are counted down to −12 eV. A shell may have gaps between its marks, so its centre is a mean and needn't be a level. Weight in a distant band can pull a mark far out, and the centre too.", "Densities of states are of both spins, and are converged to about 5%, except beside narrow peaks and in dips. Those at the Fermi level are averaged over about 0.1 eV, so beside a steep edge they take in its tail.", "The empty d shell of Ca is projected on for the shares, and not for the counts.", "The d shell of Ca is wide enough to take in part of the neighbours' states, so its weight at the Fermi level can be too high.", "These states are calculated without spin–orbit coupling, which would split Au 5d."], "caution": "Some of these results are doubtful; see the notes after them.", "values": {"filled_shells": {"Rh 4d": {"electrons_per_atom": 9.0, "centre_eV": -1.6, "lower_mark_eV": -2.2, "upper_mark_eV": -1.2}, "Au 5d": {"electrons_per_atom": 9.8, "centre_eV": -4.91, "lower_mark_eV": -5.1, "upper_mark_eV": -4.8}}, "states_at_the_fermi_level_per_eV_per_atom": 0.39, "mean_states_per_eV_per_atom_in_ranges_from_the_fermi_level": {"−1.5 to 0 eV": 0.58, "−0.3 to 0 eV": 0.42, "0 to 0.3 eV": 0.51, "0 to 1.5 eV": 0.6}, "shares_at_the_fermi_level_percent": {"Ca 3d": 40, "Rh 4d": 7, "Au 5d": 3, "the rest": 50}, "states_at_the_fermi_level_per_eV_per_atom_of_its_element": {"Ca 3d": 0.28, "Rh 4d": 0.19, "Au 5d": 0.035}}, "structure": {"cell": {"a": 4.996, "c": 24.63}, "sites": [["Ca", "6c", 0, 0, 0.1219], ["Ca", "6c", 0, 0, 0.372], ["Rh", "3a", 0, 0, 0], ["Au", "6c", 0, 0, 0.2499]], "relaxed_in": "r²SCAN", "starting_structure": "a calculated one from the Alexandria database"}, "ground_state": {"method": "r²SCAN", "program": "our DFT code", "energy_above_hull_meV_per_atom": 40, "magnetic_order": "none"}, "notes_on_the_results": {"notes": ["Within 1.5 eV of the Fermi level the density of states, per eV and atom and averaged over about 0.1 eV, is highest (3.27) at the lower end of that range. Within 1.5 eV of the Fermi level it is lowest (0.27) at −1.10 eV.", "The rest of the states lies in shells that aren't named, such as most elements' outer s, or in no orbital, as between the atoms. At the Fermi level it is so large that the named shells are a poor description. Most metals' empty p shells aren't projected on, so their neighbours' counts and shares take in part of that weight."]}, "run_times": {"this_property": ["Our DFT code, r²SCAN single point with density of states, 2 runs (7 atoms, 8×8×8 k-mesh, 16×16×16 k-mesh for the density of states): 13 to 23 s each on 16 vCPUs (AMD EPYC).", "Of these, the runs added for the analysis of the shells (methods run: r²SCAN) used 3.5 vCPU-minutes.", "Of these, the runs added for the analysis of the Fermi level (methods run: r²SCAN) used 6.1 vCPU-minutes.", "A calculation may also rest on runs that weren't added for it."]}}